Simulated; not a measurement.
{"material": "monolayer ZrSe₂ on Cu(111)", "family": "contacts to monolayer semiconductors", "design": {"channel": "ZrSe2", "contact": "Cu", "face": null}, "system": "monolayer ZrSe₂ on Cu(111)", "channel": "ZrSe₂", "contact": "Cu", "contact_structure": "fcc", "contact_face": "(111)", "method": "One unstrained sheet on a slab of the contact, relaxed in r²SCAN+rVV10 by our DFT code, with 0.1 eV of Gaussian smearing, from a structure that the learned potential PET-MAD had chosen and relaxed. The free sheet's HSE06 band edges, with spin–orbit shifts from r²SCAN in VASP, are placed by the electrostatic potential at the sheet's innermost atoms. The values are the cells' weighted mean.", "check_against_measurements": {"summary": "Against published spectra of 18 monolayers on clean conductors (such as those of Bruix et al.), hole barriers were 0.20 eV off (root mean square, and 0.64 at worst), and the change from one channel to another 0.13 eV off, while three monolayer transistors' electron barriers (Xing et al. and Liu et al.) were 0.16 to 0.63 eV under the calculated ones. The change from one contact to another is much less sure: in those spectra it was 0.23 eV off, no better than predicting no change (0.20), and in devices, mostly of thicker flakes that were calculated as one sheet, it was 0.34 eV off against 0.42, a gain that rests on one laboratory's series, with only 5 of 14 large calculated changes measured at half their size or more. One more measured contact gave no result, as its relaxation didn't settle. A later comparison, with one spectrum each of MoSSe, WSSe, PtTe₂, phosphorene, arsenene and PbI₂ (such as that of Sakano et al.), was worse: their hole barriers were 0.38 eV off (0.73 for phosphorene), and a change of channel 0.41 eV, against 0.73 for predicting none. Beyond those, only the dichalcogenides of Mo and W, PtSe₂, InSe and GaSe were compared. The other properties, the metallic compounds and most of the other contacts weren't.", "properties": {"electron barrier": {"bar": "missed, with an error of 0.23 eV in a change of contact in spectra, against 0.20 for predicting no change, though it met the bar in devices and, over all the spectra, for a change of channel", "least_change_taken_as_resolved": "0.45 eV"}, "hole barrier": {"bar": "missed, with an error of 0.23 eV in a change of contact in spectra, against 0.20 for predicting no change, though it met the bar in devices and, over all the spectra, for a change of channel", "least_change_taken_as_resolved": "0.45 eV"}}, "failed": {"a barrier's change between two contacts, against spectra": "an error in a change of 0.23 eV, against a bar of 0.40 and 0.20 for predicting no change, though it beat that against devices"}}, "limits": "This is an ideal, clean and static contact to an undoped sheet, unlike a metal that is evaporated straight onto one. The free sheet's edges are moved rigidly, which leaves out the contact's screening of the gap and the mixing of their states. Barriers read from transistors can be far lower. Only pure Fe, Co and Ni have spin, and no charge density wave is looked for, though a contact's free top layer can relax into one. The sheet can shift one thin slab's work function by up to about 0.3 eV.", "caution": "Some of these results are doubtful; see the notes after them.", "definitions": "The electron barrier is the sheet's conduction edge less the Fermi level, and the hole barrier the Fermi level less its valence edge. The spacing is between the two facing planes of atoms. The work of separation parts the two without letting either relax.", "free_sheet": {"structure": "1T", "lattice_A": [3.792, 3.792], "ionisation_energy_eV": 6.015, "electron_affinity_eV": 4.972}, "values": {"electron_barrier_eV": 0.222, "hole_barrier_eV": 0.82, "work_function_of_slab_underside_eV": 4.909, "vacuum_level_change_on_adding_sheet_eV": 0.066, "rigid_work_of_separation_J_per_m2": 1.045, "spacing_between_outer_planes_A": 2.344}, "cells": [{"contact_thickness": "5 planes", "contact_strains": [0.0041, 0.0041], "area_A2": 49.82, "weight": 0.5, "values": {"electron_barrier_eV": 0.211, "hole_barrier_eV": 0.831, "work_function_of_slab_underside_eV": 4.886, "vacuum_level_change_on_adding_sheet_eV": 0.078, "rigid_work_of_separation_J_per_m2": 1.04, "spacing_between_outer_planes_A": 2.347}, "largest_force_eV_per_A": 0.014, "structure_from_learned_potential": {"cell_A": [[7.585, 0.0, 0.0], [-3.792, 6.568, 0.0], [0.0, 0.0, 27.701]], "symbols": ["Zr", "Se", "Se", "Zr", "Se", "Se", "Zr", "Se", "Se", "Zr", "Se", "Se", "Cu", "Cu", "Cu", "Cu", "Cu", "Cu", "Cu", "Cu", "Cu", "Cu", "Cu", "Cu", "Cu", "Cu", "Cu", "Cu", "Cu", "Cu", "Cu", "Cu", "Cu", "Cu", "Cu", "Cu", "Cu", "Cu", "Cu", "Cu", "Cu", "Cu", "Cu", "Cu", "Cu", "Cu", "Cu", "Cu", "Cu", "Cu", "Cu", "Cu", "Cu", "Cu", "Cu", "Cu", "Cu"], "positions_A": [[-0.308, 0.863, 19.136], [-0.29, 3.064, 20.682], [1.601, 1.969, 17.553], [-2.194, 4.16, 19.147], [-2.192, 6.351, 20.686], [-0.31, 5.259, 17.488], [3.504, 0.871, 19.137], [3.496, 3.067, 20.686], [5.383, 1.98, 17.486], [1.606, 4.177, 19.136], [1.603, 6.35, 20.701], [3.508, 5.248, 17.442], [5.064, -0.002, 15.124], [3.81, 2.185, 15.159], [2.543, -0.009, 15.159], [2.541, 4.381, 15.175], [1.279, 2.182, 15.163], [0.006, -0.011, 15.173], [0.007, 4.38, 15.172], [6.324, 2.185, 15.172], [5.057, 4.381, 15.149], [2.528, 5.839, 13.135], [5.056, 1.46, 13.135], [0.0, 5.839, 13.135], [3.792, 3.649, 13.135], [2.528, 1.46, 13.135], [-2.528, 5.839, 13.135], [1.264, 3.649, 13.135], [0.0, 1.46, 13.135], [-1.264, 3.649, 13.135], [3.792, 5.109, 11.089], [6.32, 0.73, 11.089], [1.264, 5.109, 11.089], [5.056, 2.919, 11.089], [3.792, 0.73, 11.089], [-1.264, 5.109, 11.089], [2.528, 2.919, 11.089], [1.264, 0.73, 11.089], [0.0, 2.919, 11.089], [-2.528, 4.379, 9.037], [-3.792, 6.568, 9.037], [2.528, 4.379, 9.037], [-1.264, 2.19, 9.037], [5.056, 0.0, 9.037], [0.0, 4.379, 9.037], [3.792, 2.19, 9.037], [2.528, 0.0, 9.037], [1.264, 2.19, 9.037], [-1.264, 3.649, 7.0], [-2.528, 5.839, 7.0], [3.792, 3.649, 7.0], [0.0, 1.46, 7.0], [2.528, 5.839, 7.0], [1.264, 3.649, 7.0], [5.056, 1.46, 7.0], [0.0, 5.839, 7.0], [2.528, 1.46, 7.0]]}, "structure_after_dft": {"cell_A": [[7.585, 0.0, 0.0], [-3.792, 6.568, 0.0], [0.0, 0.0, 27.701]], "symbols": ["Zr", "Se", "Se", "Zr", "Se", "Se", "Zr", "Se", "Se", "Zr", "Se", "Se", "Cu", "Cu", "Cu", "Cu", "Cu", "Cu", "Cu", "Cu", "Cu", "Cu", "Cu", "Cu", "Cu", "Cu", "Cu", "Cu", "Cu", "Cu", "Cu", "Cu", "Cu", "Cu", "Cu", "Cu", "Cu", "Cu", "Cu", "Cu", "Cu", "Cu", "Cu", "Cu", "Cu", "Cu", "Cu", "Cu", "Cu", "Cu", "Cu", "Cu", "Cu", "Cu", "Cu", "Cu", "Cu"], "positions_A": [[-0.317, 0.899, 19.155], [-0.311, 3.092, 20.698], [1.575, 2.003, 17.548], [-2.207, 4.187, 19.161], [-2.202, 6.38, 20.687], [-0.321, 5.271, 17.495], [3.483, 0.901, 19.13], [3.481, 3.086, 20.687], [5.38, 2.01, 17.494], [1.585, 4.192, 19.156], [1.578, 6.381, 20.693], [3.488, 5.275, 17.478], [5.055, 0.0, 15.114], [3.8, 2.182, 15.148], [2.536, -0.006, 15.148], [2.535, 4.384, 15.173], [1.271, 2.184, 15.168], [-0.003, -0.01, 15.173], [-0.002, 4.389, 15.169], [6.309, 2.185, 15.169], [5.053, 4.38, 15.15], [2.528, 5.839, 13.132], [5.056, 1.46, 13.132], [0.0, 5.839, 13.132], [3.792, 3.649, 13.132], [2.528, 1.46, 13.132], [-2.528, 5.839, 13.132], [1.264, 3.649, 13.132], [0.0, 1.46, 13.132], [-1.264, 3.649, 13.132], [3.792, 5.109, 11.094], [6.32, 0.73, 11.094], [1.264, 5.109, 11.094], [5.056, 2.919, 11.094], [3.792, 0.73, 11.094], [-1.264, 5.109, 11.094], [2.528, 2.919, 11.094], [1.264, 0.73, 11.094], [0.0, 2.919, 11.094], [-2.528, 4.379, 9.054], [-3.792, 6.568, 9.054], [2.528, 4.379, 9.054], [-1.264, 2.19, 9.054], [5.056, 0.0, 9.054], [0.0, 4.379, 9.054], [3.792, 2.19, 9.054], [2.528, 0.0, 9.054], [1.264, 2.19, 9.054], [-1.264, 3.649, 7.018], [-2.528, 5.839, 7.018], [3.792, 3.649, 7.018], [0.0, 1.46, 7.018], [2.528, 5.839, 7.018], [1.264, 3.649, 7.018], [5.056, 1.46, 7.018], [0.0, 5.839, 7.018], [2.528, 1.46, 7.018]]}}, {"contact_thickness": "6 planes", "contact_strains": [0.0041, 0.0041], "area_A2": 49.82, "weight": 0.5, "values": {"electron_barrier_eV": 0.233, "hole_barrier_eV": 0.809, "work_function_of_slab_underside_eV": 4.932, "vacuum_level_change_on_adding_sheet_eV": 0.054, "rigid_work_of_separation_J_per_m2": 1.05, "spacing_between_outer_planes_A": 2.341}, "largest_force_eV_per_A": 0.034, "structure_from_learned_potential": {"cell_A": [[7.585, 0.0, 0.0], [-3.792, 6.568, 0.0], [0.0, 0.0, 29.768]], "symbols": ["Zr", "Se", "Se", "Zr", "Se", "Se", "Zr", "Se", "Se", "Zr", "Se", "Se", "Cu", "Cu", "Cu", "Cu", "Cu", "Cu", "Cu", "Cu", "Cu", "Cu", "Cu", "Cu", "Cu", "Cu", "Cu", "Cu", "Cu", "Cu", "Cu", "Cu", "Cu", "Cu", "Cu", "Cu", "Cu", "Cu", "Cu", "Cu", "Cu", "Cu", "Cu", "Cu", "Cu", "Cu", "Cu", "Cu", "Cu", "Cu", "Cu", "Cu", "Cu", "Cu", "Cu", "Cu", "Cu", "Cu", "Cu", "Cu", "Cu", "Cu", "Cu", "Cu", "Cu", "Cu"], "positions_A": [[2.855, 6.352, 21.21], [2.853, 8.53, 22.768], [4.756, 7.426, 19.514], [0.962, 9.616, 21.202], [0.957, 11.811, 22.754], [2.846, 10.725, 19.552], [6.641, 6.341, 21.213], [6.645, 8.529, 22.756], [8.53, 7.432, 19.554], [4.738, 9.608, 21.205], [4.75, 11.809, 22.75], [6.645, 10.715, 19.616], [5.057, 0.004, 17.239], [3.799, 2.186, 17.219], [2.525, 0.005, 17.215], [2.532, 4.379, 17.233], [1.266, 2.185, 17.237], [0.011, 0.008, 17.248], [-0.008, 4.376, 17.244], [6.321, 2.189, 17.196], [5.064, 4.378, 17.226], [2.528, 5.839, 15.201], [5.056, 1.46, 15.201], [0.0, 5.839, 15.201], [3.792, 3.649, 15.201], [2.528, 1.46, 15.201], [-2.528, 5.839, 15.201], [1.264, 3.649, 15.201], [0.0, 1.46, 15.201], [-1.264, 3.649, 15.201], [3.792, 5.109, 13.151], [6.32, 0.73, 13.151], [1.264, 5.109, 13.151], [5.056, 2.919, 13.151], [3.792, 0.73, 13.151], [-1.264, 5.109, 13.151], [2.528, 2.919, 13.151], [1.264, 0.73, 13.151], [0.0, 2.919, 13.151], [-2.528, 4.379, 11.091], [-3.792, 6.568, 11.091], [2.528, 4.379, 11.091], [-1.264, 2.19, 11.091], [5.056, 0.0, 11.091], [0.0, 4.379, 11.091], [3.792, 2.19, 11.091], [2.528, 0.0, 11.091], [1.264, 2.19, 11.091], [-1.264, 3.649, 9.038], [-2.528, 5.839, 9.038], [3.792, 3.649, 9.038], [0.0, 1.46, 9.038], [2.528, 5.839, 9.038], [1.264, 3.649, 9.038], [5.056, 1.46, 9.038], [0.0, 5.839, 9.038], [2.528, 1.46, 9.038], [0.0, 2.919, 7.0], [-1.264, 5.109, 7.0], [5.056, 2.919, 7.0], [1.264, 0.73, 7.0], [3.792, 5.109, 7.0], [2.528, 2.919, 7.0], [6.32, 0.73, 7.0], [1.264, 5.109, 7.0], [3.792, 0.73, 7.0]]}, "structure_after_dft": {"cell_A": [[7.585, 0.0, 0.0], [-3.792, 6.568, 0.0], [0.0, 0.0, 29.768]], "symbols": ["Zr", "Se", "Se", "Zr", "Se", "Se", "Zr", "Se", "Se", "Zr", "Se", "Se", "Cu", "Cu", "Cu", "Cu", "Cu", "Cu", "Cu", "Cu", "Cu", "Cu", "Cu", "Cu", "Cu", "Cu", "Cu", "Cu", "Cu", "Cu", "Cu", "Cu", "Cu", "Cu", "Cu", "Cu", "Cu", "Cu", "Cu", "Cu", "Cu", "Cu", "Cu", "Cu", "Cu", "Cu", "Cu", "Cu", "Cu", "Cu", "Cu", "Cu", "Cu", "Cu", "Cu", "Cu", "Cu", "Cu", "Cu", "Cu", "Cu", "Cu", "Cu", "Cu", "Cu", "Cu"], "positions_A": [[2.858, 6.357, 21.211], [2.853, 8.548, 22.744], [4.763, 7.444, 19.528], [0.966, 9.638, 21.188], [0.962, 11.822, 22.741], [2.862, 10.746, 19.544], [6.652, 6.353, 21.214], [6.656, 8.548, 22.738], [8.539, 7.439, 19.549], [4.751, 9.64, 21.209], [4.755, 11.828, 22.752], [6.643, 10.739, 19.597], [5.056, 0.011, 17.226], [3.801, 2.186, 17.204], [2.526, 0.004, 17.21], [2.535, 4.376, 17.224], [1.266, 2.181, 17.231], [0.01, 0.007, 17.233], [-0.008, 4.377, 17.224], [6.322, 2.191, 17.17], [5.065, 4.376, 17.202], [2.528, 5.839, 15.192], [5.056, 1.46, 15.192], [0.0, 5.839, 15.192], [3.792, 3.649, 15.192], [2.528, 1.46, 15.192], [-2.528, 5.839, 15.192], [1.264, 3.649, 15.192], [0.0, 1.46, 15.192], [-1.264, 3.649, 15.192], [3.792, 5.109, 13.15], [6.32, 0.73, 13.15], [1.264, 5.109, 13.15], [5.056, 2.919, 13.15], [3.792, 0.73, 13.15], [-1.264, 5.109, 13.15], [2.528, 2.919, 13.15], [1.264, 0.73, 13.15], [0.0, 2.919, 13.15], [-2.528, 4.379, 11.11], [-3.792, 6.568, 11.11], [2.528, 4.379, 11.11], [-1.264, 2.19, 11.11], [5.056, 0.0, 11.11], [0.0, 4.379, 11.11], [3.792, 2.19, 11.11], [2.528, 0.0, 11.11], [1.264, 2.19, 11.11], [-1.264, 3.649, 9.069], [-2.528, 5.839, 9.069], [3.792, 3.649, 9.069], [0.0, 1.46, 9.069], [2.528, 5.839, 9.069], [1.264, 3.649, 9.069], [5.056, 1.46, 9.069], [0.0, 5.839, 9.069], [2.528, 1.46, 9.069], [0.0, 2.919, 7.035], [-1.264, 5.109, 7.035], [5.056, 2.919, 7.035], [1.264, 0.73, 7.035], [3.792, 5.109, 7.035], [2.528, 2.919, 7.035], [6.32, 0.73, 7.035], [1.264, 5.109, 7.035], [3.792, 0.73, 7.035]]}}], "notes_on_the_results": {"notes": ["in the slab's own method the sheet's conduction edge lies at +0.05 eV from the Fermi level, so with 0.1 eV of smearing electrons enter that band and hold the Fermi level there; the electron barrier uses HSE06's edge with its spin–orbit shift, which lies at +0.18 eV from that one", "the sheet is chemically bound, by over 1 J/m², so mixed states may lie in its gap, and the barriers only say where the free sheet's edges would lie"]}, "run_times": ["starting structure from the learned potential PET-MAD, 2 runs (57 to 66 atoms): 67 to 74 s each on 16 vCPUs (AMD EPYC).", "r²SCAN+rVV10 relaxation in our DFT code, 2 runs (57 to 66 atoms): 381 to 410 s each on 16 vCPUs (Intel Xeon).", "r²SCAN+rVV10 single point in our DFT code, 2 runs (57 to 66 atoms): 250 to 318 s each on 16 vCPUs (AMD EPYC).", "r²SCAN+rVV10 single points on the whole and its two parts in our DFT code, 2 runs (57 to 66 atoms): 147 to 191 s each on 16 vCPUs (AMD EPYC)."]}